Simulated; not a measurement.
{"formula": "Sc2CrInC", "space_group": "P4/mmm", "property": "magnetocrystalline anisotropy and orbital moments", "method": {"name": "r²SCAN with spin–orbit coupling, in the projected form, by second variation, summed by tetrahedra", "program": "dft", "known_error": "On 20 ferromagnetic metals in our tests, given their measured structures and orders, it had the measured easy direction for 16 and the anisotropy constant within a factor of two for 10, but another order can reverse its sign. r²SCAN has no unique form for spins that can tilt. On 60 random magnets with small cells, in the DFT code but with smearing, older PAW data and coarser k-meshes, the spin–orbit part in its multicollinear form, which we trust less, differed from the projected form's by a median of 21%, and had the other sign for 6. In the projected form, second variation came within 10% of self-consistent runs for 56 of the 58 of those that had both."}, "notes": ["In the calculated order, spins are opposed in all of the Cr–Cr pairs at 4.13 Å and in none at 4.53 Å. The real crystal's pattern can be another.", "The anisotropy is for 0 K, and includes the dipolar energy. We haven't tested the orbital moments against measurements.", "The remaining notes are on the crystal's structure and ground state.", "r²SCAN puts the magnetic metals Cr, Fe and Co too low in energy beside many of their compounds, so one that has been made can seem unstable, most of all where that element is among its competing phases.", "r²SCAN can give a metal moments that are too large, or that the real one lacks, and can choose the wrong order."], "structure": {"cell": {"a": 4.531, "c": 4.129}, "sites": [["Sc", "2e", 0, 0.5, 0.5], ["Cr", "1a", 0, 0, 0], ["In", "1c", 0.5, 0.5, 0], ["C", "1b", 0, 0, 0.5]], "relaxed_in": "r²SCAN", "starting_structure": "a calculated one from the Alexandria database"}, "values": {"anisotropy_constant_MJ_per_m3": -0.77, "anisotropy_energy_meV_per_magnetic_atom": -0.41, "easy_plane_at_right_angles_to": "c", "direction_is_clear_of_the_k_point_error": true, "orbital_moments_μB": {"spins along c": {"Cr": -0.015}, "spins along a": {"Cr": -0.018}}}, "ground_state": {"method": "r²SCAN", "program": "dft", "energy_above_hull_meV_per_atom": 28, "magnetic_order": "antiferromagnetic"}, "notes_on_the_results": {"notes": ["Spin–orbit coupling is added to the collinear state by second variation. In r²SCAN the spin moments within atomic spheres are Cr ±2.59, In ±0.08 μB.", "The spins lie in the plane at right angles to c. Along c they cost 0.41 meV per magnetic atom more, so K = −0.77 MJ/m³, to within about 0.01 from the k-points and how they are summed.", "In meV per magnetic atom, the energy along a less that along c is made of −0.375 from spin–orbit coupling in second variation with smearing, +0.005 from removing the smearing and −0.036 from the dipolar fields between the atoms (without a sample's shape). Half the change in each element's spin–orbit energy is Sc +0.014, Cr −0.131, In −0.255, C +0.003. That splits what two elements cause together equally between them, and would add up to the first part if second order were exact.", "Orbital moments are means over a site's atoms, projected on orthogonalised (Löwdin) atomic orbitals, in second variation, and positive where parallel to the atom's spin.", "The dipolar part is summed over the spin density of the run without spin–orbit coupling. It leaves out each atom's field on itself, taking an atom to be all the points that lie nearest to it. With touching spheres as the atoms, it would be −0.060 meV per magnetic atom, in place of −0.036.", "In its projected form, r²SCAN sees the spin density only along the direction that is being tested, so a tilt of the spins away from that direction has no exchange field.", "The finest k-mesh has 1,728 points. The directions' energies are summed on it by tetrahedra, which have no smearing but converge more slowly with the k-mesh. The density, the spin and orbital moments and the elements' shares have a Gaussian smearing of 0.1 eV. The PAW data and the cutoff, of 528 eV, are the defaults of the DFT code."]}, "run_times": {"this_property": ["r²SCAN single point (10 atoms, 216 k-points, spin-polarised): 38 s on 4 vCPUs (Intel Xeon).", "NumPy and SciPy, dipolar sum over the spin density: 16 s on 4 vCPUs (Intel Xeon).", "r²SCAN single point with force-theorem magnetic anisotropy, continued from the converged state (10 atoms, 216 k-points, 1,728-point k-mesh for the non-self-consistent bands, spin-polarised): 3.8 min on 4 vCPUs (Intel Xeon).", "Together these used 19 vCPU-minutes."]}}